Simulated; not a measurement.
{"formula": "LaNi3Rh2", "space_group": "Cmmm", "property": "Bader charges", "method": {"name": "r²SCAN, with Bader's analysis of the density", "program": "our DFT code", "known_error": "In our tests on over 100 crystals, our DFT code's and VASP's mean charges of an element differed by 0.01 e in the median, and by about 0.3 e at most, in perchlorates, where our DFT code's match a calculation with all the electrons."}, "notes": ["A Bader charge is not an oxidation state: in a salt it's usually smaller, and in an alloy it also counts how the atoms share the space.", "Our own script averages the atoms' charges, and gives any maximum of the density on a bond between two like atoms of a non-metal or metalloid to those atoms.", "Electrons between the atoms, as in an electride, count as an atom's unless the density has a maximum there."], "caution": "The crystal's structure or ground state is in some doubt; see the notes after the results.", "values": {"mean_charges_e": {"La": 1.55, "Ni": -0.14, "Rh": -0.56}, "mean_basin_volumes_Å3": {"La": 19.4, "Ni": 12.3, "Rh": 17.6}}, "structure": {"cell": {"a": 5.307, "b": 8.652, "c": 3.985}, "sites": [["La", "2a", 0, 0, 0], ["Ni", "2c", 0.5, 0, 0.5], ["Ni", "4i", 0, 0.3448, 0], ["Rh", "4f", 0.25, 0.25, 0.5]], "relaxed_in": "r²SCAN", "starting_structure": "a calculated one from the Materials Project"}, "ground_state": {"method": "r²SCAN", "program": "our DFT code", "energy_above_hull_meV_per_atom": 36, "magnetic_order": "none", "kind_of_order_is_decided_in_this_method": false}, "notes_on_the_results": {"notes": ["The remaining notes are on the crystal's structure and ground state.", "The magnetic order is undecided, since the lowest states are too close to rank with confidence."]}, "run_times": {"this_property": ["Our DFT code, r²SCAN single point with Bader charges (6 atoms, 960 k-points): 39 s on 4 vCPUs (AMD EPYC)."]}}